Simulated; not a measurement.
{"formula": "CoIrP", "space_group": "F-43m", "property": "plasma frequency and Fermi velocity", "method": {"name": "r²SCAN", "program": "The DFT code and BoltzTraP2 26.3.1", "known_error": "In our tests on 28 metals, its plasma frequencies missed the measured ones by 13% in the median and were mostly too high, most of all in the magnets Fe and FeSn, at 1.7 and 2.6 times the measured."}, "notes": ["BoltzTraP2 interpolated the bands from 165 irreducible k-points. The sums over the Fermi surface are at 300 K, without spin–orbit coupling. The plasma frequency is Drude's, unscreened. All electrons are taken to have one mean free path λ, which isn't calculated. Correlations that make electrons heavier are left out."], "structure": {"cell": {"a": 5.35}, "sites": [["Co", "4a", 0, 0, 0], ["Ir", "4b", 0.5, 0.5, 0.5], ["P", "4c", 0.25, 0.25, 0.25]], "relaxed_in": "r²SCAN", "starting_structure": "a calculated one from the Alexandria database"}, "values": {"plasma_frequency_eV": 6.77, "rms_fermi_velocity_1e5_m_per_s": 8.04, "resistivity_times_mean_free_path_1e-16_ohm_m2": 8.7}, "ground_state": {"method": "r²SCAN", "program": "dft", "energy_above_hull_meV_per_atom": 0, "magnetic_order": "none"}, "notes_on_the_results": {"notes": ["On their own k-mesh, these sums have 0.35 states per eV and atom at the Fermi level."]}, "run_times": {"this_property": ["r²SCAN single point with band energies, 3 runs (3 atoms, 11×11×11 k-mesh): from 8 s (bands at 72 k-points) to 10 s (bands at 165 k-points) on 4 vCPUs (AMD EPYC), summing to 27 s.", "BoltzTraP2, band interpolation and Boltzmann transport, 2 runs (3 atoms, 3 bands): 12 s (72 irreducible k-points) and 13 s (165 irreducible k-points) on 4 vCPUs (AMD EPYC).", "Together these used 3.5 vCPU-minutes."]}}